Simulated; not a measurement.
{"formula": "LiNdTi2O6", "space_group": "Pmc2_1", "property": "Raman spectrum", "method": {"name": "harmonic modes at Γ, from force constants, Born charges and Raman tensors by perturbation theory in r²SCAN, with Placzek's formula for a powder's areas at 532 nm and 300 K, off resonance", "program": "Our DFT code, with our own scripts for the modes, their symmetries and their areas", "known_error": "In our tests on 40 insulators, half of 110 measured Raman lines were met within 1.4%, and nine in ten within 7%; the line of largest area was the one that is measured strongest in 8 of 10 crystals (whose spectra we took from memory), and no efficiency was set against a measured one."}, "notes": ["Strongest means of largest area. Widths aren't calculated, and a narrow line may stand taller.", "Only a few kinds of bond are examined in naming a mode's motion, so it may also stretch others.", "Our tests of these vibrations against measurement had no crystal with a partly filled 4f shell in the core.", "Stability away from Γ wasn't calculated.", "The remaining notes are on the crystal's structure and ground state.", "Nd is calculated as trivalent, with its 4f electrons held in the core, so their moment and levels are left out. Its PAW file is pslibrary's, regenerated with an added f projector that was set by agreement with VASP.", "The gap in r²SCAN is usually too narrow, but the 4f levels that are left out, above all Pr's and Tb's, can really lie inside a wide gap, and make the real one narrower still."], "caution": "Some of these results are doubtful; see the notes after them.", "structure": {"cell": {"a": 7.62, "b": 5.329, "c": 5.54}, "sites": [["Li", "2a", 0, 0.2106, 0], ["Nd", "2b", 0.5, 0.2354, 0.0782], ["Ti", "4c", 0.2332, 0.2619, 0.6006], ["O", "2a", 0, 0.1521, 0.6319], ["O", "2b", 0.5, 0.3257, 0.647], ["O", "4c", 0.2135, 0.4439, 0.9342], ["O", "4c", 0.2976, 0.0398, 0.3548]], "relaxed_in": "r²SCAN", "starting_structure": "a calculated one from the Materials Project"}, "values": {"lines_allowed_by_symmetry": 57, "strongest_line_cm-1": 600, "strongest_line_percent_of_area": 10, "strongest_line_efficiency_1e-9_per_cm_per_sr": 390, "total_efficiency_1e-9_per_cm_per_sr": 3800, "lines": [{"frequency_cm-1": 123, "symmetry": "A1", "area_percent_of_strongest": 17, "kinetic_energy_and_motion": "Nd 63%, O 17%, Ti 17%"}, {"frequency_cm-1": 130, "symmetry": "A2", "area_percent_of_strongest": "<1", "kinetic_energy_and_motion": "Nd 87%"}, {"frequency_cm-1": 145, "symmetry": "B2", "area_percent_of_strongest": "<1", "kinetic_energy_and_motion": "Nd 85%"}, {"frequency_cm-1": 155, "symmetry": "A2", "area_percent_of_strongest": "<1", "kinetic_energy_and_motion": "Ti 89%"}, {"frequency_cm-1": 157, "symmetry": "A1", "area_percent_of_strongest": 4, "kinetic_energy_and_motion": "Nd 51%, O 27%, Ti 15%"}, {"frequency_cm-1": 170, "symmetry": "B1", "area_percent_of_strongest": 24, "kinetic_energy_and_motion": "O 68%, Ti 31%; stretches Ti–O"}, {"frequency_cm-1": 172, "symmetry": "B1", "area_percent_of_strongest": 15, "kinetic_energy_and_motion": "Ti 68%, O 28%"}, {"frequency_cm-1": 175, "symmetry": "B2", "area_percent_of_strongest": 12, "kinetic_energy_and_motion": "Nd 54%, Ti 21%, O 17%"}, {"frequency_cm-1": 187, "symmetry": "A2", "area_percent_of_strongest": 16, "kinetic_energy_and_motion": "Ti 69%, O 23%"}, {"frequency_cm-1": 205, "symmetry": "A1", "area_percent_of_strongest": 52, "kinetic_energy_and_motion": "O 47%, Nd 22%, Ti 16%"}, {"frequency_cm-1": 206, "symmetry": "B1", "area_percent_of_strongest": 20, "kinetic_energy_and_motion": "Nd 43%, Ti 37%, O 20%"}, {"frequency_cm-1": 209, "symmetry": "B2", "area_percent_of_strongest": 15, "kinetic_energy_and_motion": "O 88%"}, {"frequency_cm-1": 237, "symmetry": "A1", "area_percent_of_strongest": 48, "kinetic_energy_and_motion": "O 66%, Ti 29%"}, {"frequency_cm-1": 259, "symmetry": "A1", "area_percent_of_strongest": 22, "kinetic_energy_and_motion": "O 44%, Li 32%"}, {"frequency_cm-1": 260, "symmetry": "A2", "area_percent_of_strongest": 2, "kinetic_energy_and_motion": "Li 58%, Ti 22%, O 18%"}, {"frequency_cm-1": 261, "symmetry": "B2", "area_percent_of_strongest": 14, "kinetic_energy_and_motion": "Li 42%, O 37%"}, {"frequency_cm-1": 263, "symmetry": "B1", "area_percent_of_strongest": 27, "kinetic_energy_and_motion": "O 79%"}, {"frequency_cm-1": 276, "symmetry": "B2", "area_percent_of_strongest": 15, "kinetic_energy_and_motion": "O 41%, Li 30%, Ti 27%"}, {"frequency_cm-1": 290, "symmetry": "B1", "area_percent_of_strongest": 18, "kinetic_energy_and_motion": "O 43%, Li 29%, Ti 28%"}, {"frequency_cm-1": 292, "symmetry": "A2", "area_percent_of_strongest": "<1", "kinetic_energy_and_motion": "O 78%, Ti 21%"}, {"frequency_cm-1": 294, "symmetry": "A1", "area_percent_of_strongest": 38, "kinetic_energy_and_motion": "O 80%"}, {"frequency_cm-1": 300, "symmetry": "B2", "area_percent_of_strongest": 29, "kinetic_energy_and_motion": "O 65%, Ti 25%"}, {"frequency_cm-1": 308, "symmetry": "A1", "area_percent_of_strongest": 29, "kinetic_energy_and_motion": "O 52%, Li 33%"}, {"frequency_cm-1": 311, "symmetry": "B1", "area_percent_of_strongest": 2, "kinetic_energy_and_motion": "Li 39%, Ti 33%, O 28%"}, {"frequency_cm-1": 319, "symmetry": "A2", "area_percent_of_strongest": 12, "kinetic_energy_and_motion": "O 77%, Ti 19%"}, {"frequency_cm-1": 322, "symmetry": "B2", "area_percent_of_strongest": 33, "kinetic_energy_and_motion": "O 56%, Ti 22%, Li 21%"}, {"frequency_cm-1": 323, "symmetry": "A1", "area_percent_of_strongest": 81, "kinetic_energy_and_motion": "O 44%, Li 35%, Ti 19%"}, {"frequency_cm-1": 330, "symmetry": "B2", "area_percent_of_strongest": 23, "kinetic_energy_and_motion": "O 55%, Li 37%"}, {"frequency_cm-1": 349, "symmetry": "B1", "area_percent_of_strongest": 2, "kinetic_energy_and_motion": "O 70%"}, {"frequency_cm-1": 350, "symmetry": "A2", "area_percent_of_strongest": "<1", "kinetic_energy_and_motion": "O 77%"}, {"frequency_cm-1": 353, "symmetry": "A1", "area_percent_of_strongest": 43, "kinetic_energy_and_motion": "O 81%"}, {"frequency_cm-1": 366, "symmetry": "B2", "area_percent_of_strongest": 15, "kinetic_energy_and_motion": "O 74%, Li 23%"}, {"frequency_cm-1": 366, "symmetry": "A1", "area_percent_of_strongest": 13, "kinetic_energy_and_motion": "Li 43%, O 39%, Ti 17%"}, {"frequency_cm-1": 368, "symmetry": "A2", "area_percent_of_strongest": "<1", "kinetic_energy_and_motion": "O 56%, Ti 26%, Li 18%"}, {"frequency_cm-1": 377, "symmetry": "B2", "area_percent_of_strongest": 5, "kinetic_energy_and_motion": "O 73%, Ti 19%"}, {"frequency_cm-1": 381, "symmetry": "B1", "area_percent_of_strongest": 18, "kinetic_energy_and_motion": "O 84%"}, {"frequency_cm-1": 381, "symmetry": "A1", "area_percent_of_strongest": 36, "kinetic_energy_and_motion": "O 81%"}, {"frequency_cm-1": 403, "symmetry": "A1", "area_percent_of_strongest": 7, "kinetic_energy_and_motion": "O 87%"}, {"frequency_cm-1": 427, "symmetry": "A2", "area_percent_of_strongest": 3, "kinetic_energy_and_motion": "O 98%"}, {"frequency_cm-1": 434, "symmetry": "B2", "area_percent_of_strongest": 1, "kinetic_energy_and_motion": "Ti 54%, O 43%"}, {"frequency_cm-1": 447, "symmetry": "A2", "area_percent_of_strongest": 1, "kinetic_energy_and_motion": "O 80%, Ti 19%; stretches Ti–O"}, {"frequency_cm-1": 458, "symmetry": "B2", "area_percent_of_strongest": 8, "kinetic_energy_and_motion": "O 96%"}, {"frequency_cm-1": 462, "symmetry": "A1", "area_percent_of_strongest": 14, "kinetic_energy_and_motion": "O 98%"}, {"frequency_cm-1": 496, "symmetry": "B2", "area_percent_of_strongest": "<1", "kinetic_energy_and_motion": "O 79%, Ti 19%"}, {"frequency_cm-1": 498, "symmetry": "B1", "area_percent_of_strongest": 4, "kinetic_energy_and_motion": "O 98%; stretches Ti–O"}, {"frequency_cm-1": 511, "symmetry": "B2", "area_percent_of_strongest": 6, "kinetic_energy_and_motion": "O 55%, Ti 34%"}, {"frequency_cm-1": 516, "symmetry": "A2", "area_percent_of_strongest": 26, "kinetic_energy_and_motion": "O 97%; stretches Ti–O"}, {"frequency_cm-1": 548, "symmetry": "B1", "area_percent_of_strongest": 5, "kinetic_energy_and_motion": "O 90%; stretches Ti–O"}, {"frequency_cm-1": 561, "symmetry": "B2", "area_percent_of_strongest": 15, "kinetic_energy_and_motion": "O 98%; stretches Ti–O"}, {"frequency_cm-1": 567, "symmetry": "A1", "area_percent_of_strongest": 50, "kinetic_energy_and_motion": "O 56%, Ti 41%"}, {"frequency_cm-1": 584, "symmetry": "A2", "area_percent_of_strongest": 4, "kinetic_energy_and_motion": "O 80%, Ti 19%; stretches Ti–O"}, {"frequency_cm-1": 600, "symmetry": "A1", "area_percent_of_strongest": 100, "kinetic_energy_and_motion": "O 87%; stretches Ti–O"}, {"frequency_cm-1": 622, "symmetry": "B1", "area_percent_of_strongest": 10, "kinetic_energy_and_motion": "O 70%, Ti 30%; stretches Ti–O"}, {"frequency_cm-1": 648, "symmetry": "A1", "area_percent_of_strongest": 12, "kinetic_energy_and_motion": "O 64%, Ti 35%; stretches Ti–O"}, {"frequency_cm-1": 764, "symmetry": "B1", "area_percent_of_strongest": 5, "kinetic_energy_and_motion": "O 95%; stretches Ti–O"}, {"frequency_cm-1": 797, "symmetry": "B2", "area_percent_of_strongest": 5, "kinetic_energy_and_motion": "O 91%; stretches Ti–O"}, {"frequency_cm-1": 816, "symmetry": "A2", "area_percent_of_strongest": "<1", "kinetic_energy_and_motion": "O 97%; stretches Ti–O"}], "optical_modes_by_where_symmetry_allows_them": {"Raman": "13A2", "Raman and infrared": "16A1 + 12B1 + 16B2"}, "mean_electronic_permittivity": 5.16}, "ground_state": {"method": "r²SCAN", "program": "our DFT code", "energy_above_hull_meV_per_atom": 13, "magnetic_order_without_4f_moments": "none"}, "notes_on_the_results": {"notes": ["The line at 323 cm⁻¹ is 81% as strong as the strongest, so a small error could make them change places.", "In the vibration at 600 cm⁻¹, with the largest move of an atom taken as 0.1 Å, the first-order changes of length include −0.08 to +0.10 Å for Ti–O (1.82 to 2.09 Å long, and changing most at 1.87), −0.03 to +0.01 Å for Li–O (2.06 to 2.08 Å long) and −0.05 to +0.02 Å for Nd–O (2.37 to 2.58 Å long, and changing most at 2.44).", "For the three strongest lines, the sites with at least 15% of the kinetic energy are: O4 (44%) and O3 (35%) in the A1 line at 600 cm⁻¹; Li (35%), Ti (19%) and O4 (16%) in the A1 line at 323 cm⁻¹; O3 (29%), Nd (22%), Ti (16%) and Li (15%) in the A1 line at 205 cm⁻¹. An element's sites are numbered in the structure's order.", "Polar modes are given at their transverse frequencies, with only the Raman area that is scattered within about 15 cm⁻¹ of those. Their longitudinal and oblique waves scatter at other frequencies, up to 872 cm⁻¹, and are left out of the lines, the total and the shares."]}, "run_times": {"this_property": ["Our DFT code, r²SCAN DFPT Γ-point phonons, permittivity and Born charges with their ground state (20 atoms, 36 k-points, 144-point k-mesh for the field's response in a reduced basis): 8.4 min on 16 vCPUs (AMD EPYC).", "Our DFT code, r²SCAN DFPT Raman tensors and χ⁽²⁾ with their ground state (20 atoms, 18 k-points, 144-point k-mesh for the field's response in a reduced basis): 8.8 min on 16 vCPUs (AMD EPYC).", "Together these used 4.6 vCPU-hours."]}}